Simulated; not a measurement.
{"material": "amorphous SiO₂/largely crystalline HfO₂ with an oxide layer of 75% Tb and 25% Ti", "family": "dipole layers between amorphous silica and largely crystalline hafnia", "design": {"dopant": "Ti", "codopant": "Tb", "share": 75}, "added_cations_1e14_per_cm2": {"Tb": 5.44, "Ti": 1.81}, "method": "Learned potentials made this structure. NEP89 quenched the two films, and PET-MAD relaxed them, and then, with every mass set to 25 u, melted the middle of the stack at 5000 K, held it at 3200 K for 4.5 ps, cooled it to 1400 K in 9 ps and then to 100 K, and relaxed it. r²SCAN in our DFT code at 500 eV (PAW, Γ point, dipole correction) then relaxed it for up to 12 steps, towards 0.12 eV/Å. Atoms tagged 0 stayed where the potentials put them, and those tagged 2 moved as one body. The undoped stacks' and crystalline oxides' values were calculated beforehand in our DFT code, with the same PAW files. A threshold shift is the vacuum step of a blank, which is the same stack with a layer of HfO₂, less this stack's. The learned potential is poor for open 4f shells, so it melted Y in place of Tb, and only the DFT relaxation tells the two apart. There Tb is trivalent, with its 4f electrons held in the core, so their levels are left out of the gap.", "check_against_measurements": "This method missed its check: for six elements, differences between mean shifts were 0.32 V off, where 0.25 was allowed and predicting no change gives 0.44. That supports a large change's direction, and not its size. The other quantities are unchecked. No measured shift was compared for Tb. Measured with Ti alone, in other stacks: about +0.25 V for 1 nm of its oxide (Maeng et al., Applied Physics Letters 96, 082905, 2010).", "limits": "There is no silicon channel, gate metal or fixed charge, and the layer was put at the interface by hand. The potentials have no explicit long-range electrostatics. PET-MAD's energies favour large dipoles more than r²SCAN's do, so it probably exaggerates differences between layers. The slab's free faces can set its gap. The melt's height is fixed by an assumed volume for each oxide, which the added thickness mostly repeats.", "note": "This is one small glass. Its step scatters from glass to glass by 0.6 to 1.2 V, depending on the layer, so only the mean of many is a prediction. A state's shares are as our DFT code divides it among the atoms, and another division would give other shares.", "caution": "Some of these results are doubtful; see the notes after them.", "zero_of_the_shifts": "The blank only adds HfO₂ to HfO₂, which should shift nothing, yet its vacuum step lies 0.26 ± 0.05 V from that of the stack with no layer, for an unknown cause. So the zero of these shifts is unsure by about that much, and those from the blank were mostly more negative than the measured ones. This layer's mean shift is negative from the blank and positive from the stack with no layer, so the calculation doesn't show which way it moves a threshold.", "threshold_shift_of_all_cells_V": {"mean": -0.257, "standard_error": 0.068, "cells": 128, "mean_from_the_stack_with_no_layer": 0.008}, "r2SCAN": {"vacuum_step_hafnia_less_silica_eV": -0.442, "slab_gap_eV": 2.433, "highest_filled_state_shares": {"O": 0.95, "Si": 0.0, "Hf": 0.05, "Tb": 0.0, "Ti": 0.0}, "lowest_empty_state_shares": {"O": 0.2, "Si": 0.01, "Hf": 0.01, "Tb": 0.02, "Ti": 0.76}, "threshold_shift_V": -0.649, "largest_force_left_eV_per_angstrom": 0.118, "dopants": {"Tb": {"effective_coordination_number": 5.39, "oxygen_bond_angstrom": 2.293, "share_of_its_oxygens_on_Si": 0.44, "share_of_its_oxygens_on_Hf": 0.52}, "Ti": {"effective_coordination_number": 3.96, "oxygen_bond_angstrom": 1.836, "share_of_its_oxygens_on_Si": 0.5, "share_of_its_oxygens_on_Hf": 0.25}}, "Si_O_Si_bridges": 42, "oxygens_on_one_Si": 12, "O_O_bonds": 0}, "structure_from_the_learned_potentials": {"cell_angstrom": [10.5, 10.5, 29.0], "elements": "O O O Si O O Si Si O O O O O O Si O O Si Si O O O Si O O Si Si Si Si O O O Si Si O O O O O O O O O Si O Si O O O O O O Si Si Si O Si O Si O Si O O Si O Si Si O O O O O O O Hf Hf O O O Hf O O O Hf O Hf Hf O O O O Hf O Hf O O Hf O Hf O Hf O O Hf O Hf O O O O O O Hf O O O O Hf Hf Hf O O O O O Hf O Hf O O O Hf Hf Hf O O Hf O Hf O O O O O O Tb O O Tb O O Tb Tb O O O Ti O O Tb O Tb O O Ti", "tags": "010101000100110001111001111100000010100001110011001100111000000011110011212111122111122221111111211112222122122221112211222111121211211221221121111111111111111111111", "positions_angstrom": [[1.491, 1.993, 8.668], [2.534, 4.239, 10.173], [9.067, 2.102, 5.162], [6.14, 9.638, 10.776], [9.126, 8.83, 7.32], [3.161, 6.278, 12.246], [10.117, 4.784, 8.044], [3.852, 3.66, 6.331], [1.049, 8.034, 7.387], [5.188, 8.545, 10.046], [8.272, 7.332, 5.32], [5.706, 0.946, 7.889], [7.396, 2.345, 9.365], [0.381, 10.113, 8.842], [5.2, 6.271, 6.946], [8.322, 10.027, 5.125], [3.523, 3.583, 7.891], [0.638, 0.987, 9.651], [3.575, 6.214, 13.876], [8.356, 3.498, 11.511], [9.566, 8.623, 12.292], [2.605, 4.09, 5.419], [10.39, 8.672, 8.322], [3.22, 0.8, 12.899], [8.759, 6.245, 11.533], [8.773, 2.998, 9.986], [8.365, 9.661, 12.849], [7.756, 5.017, 11.876], [1.323, 4.971, 5.793], [8.034, 4.657, 5.516], [4.728, 7.453, 5.94], [4.507, 6.543, 8.393], [7.152, 0.854, 8.64], [3.943, 8.838, 6.236], [2.751, 7.6, 9.959], [4.949, 4.838, 6.241], [9.622, 4.38, 9.545], [9.481, 3.463, 7.34], [6.614, 1.457, 5.443], [8.233, 0.871, 7.421], [0.058, 4.29, 5.054], [7.22, 10.138, 9.668], [2.882, 4.882, 14.462], [4.031, 7.952, 9.054], [1.112, 4.947, 7.422], [1.286, 8.006, 5.774], [9.737, 1.738, 9.957], [3.734, 2.065, 10.235], [4.82, 10.1, 5.809], [6.773, 6.34, 7.207], [6.379, 5.184, 11.112], [9.866, 7.841, 9.638], [9.26, 3.594, 5.723], [5.319, 1.043, 6.299], [2.732, 2.98, 9.206], [2.667, 8.816, 12.297], [4.148, 1.45, 11.705], [9.29, 6.03, 7.404], [9.034, 8.709, 5.695], [0.013, 8.662, 5.046], [8.076, 6.075, 6.323], [2.578, 8.879, 5.386], [1.52, 6.485, 5.297], [8.101, 0.973, 5.798], [8.94, 0.663, 12.634], [2.318, 7.483, 11.497], [9.819, 7.403, 11.194], [0.813, 6.952, 11.574], [3.565, 8.89, 7.815], [4.25, 2.17, 5.903], [1.297, 0.755, 11.073], [4.486, 8.419, 18.039], [6.836, 5.339, 23.248], [7.234, 3.94, 20.057], [4.124, 5.576, 23.348], [2.95, 9.2, 19.297], [6.729, 9.513, 17.099], [9.651, 0.153, 18.269], [2.552, 6.802, 20.408], [4.241, 1.673, 23.387], [8.148, 0.224, 23.39], [4.528, 0.321, 19.107], [7.682, 1.819, 17.839], [8.208, 0.241, 16.356], [9.901, 1.1, 15.484], [6.906, 7.266, 22.561], [1.342, 3.532, 21.778], [5.203, 7.289, 23.78], [10.422, 3.456, 23.367], [2.093, 2.082, 15.025], [3.349, 7.652, 14.559], [0.868, 4.526, 18.145], [1.43, 9.848, 14.583], [1.218, 0.999, 16.442], [8.106, 1.305, 20.933], [0.142, 4.21, 16.347], [9.499, 9.046, 23.183], [10.28, 6.295, 18.604], [3.626, 5.338, 19.58], [9.692, 3.698, 19.093], [9.081, 1.798, 19.276], [7.965, 8.024, 23.954], [8.252, 6.149, 21.416], [9.115, 5.076, 22.941], [5.632, 1.922, 21.954], [3.256, 1.953, 18.865], [2.655, 2.082, 22.305], [4.835, 5.363, 21.533], [9.675, 8.696, 16.621], [2.27, 4.988, 22.784], [2.919, 10.465, 23.547], [8.424, 8.98, 21.472], [6.326, 3.844, 21.799], [2.11, 0.628, 19.899], [3.205, 9.373, 21.276], [2.066, 3.79, 19.918], [10.198, 6.736, 23.427], [4.114, 8.903, 23.017], [4.834, 10.262, 17.173], [6.353, 7.297, 17.765], [4.572, 3.623, 23.862], [5.432, 10.484, 23.507], [7.96, 3.263, 22.846], [4.554, 3.37, 19.46], [8.365, 9.343, 14.43], [8.577, 5.5, 19.432], [5.283, 5.91, 18.676], [9.326, 1.768, 22.724], [4.744, 2.744, 12.549], [0.147, 0.318, 23.334], [7.546, 5.353, 17.735], [0.9, 4.437, 14.618], [6.768, 0.083, 21.881], [9.785, 8.458, 18.534], [1.504, 2.405, 17.786], [2.818, 7.316, 23.243], [1.628, 0.186, 21.814], [7.103, 1.363, 15.125], [1.234, 6.793, 22.036], [5.739, 8.737, 21.614], [0.134, 1.825, 21.15], [0.022, 5.133, 21.369], [0.776, 8.762, 22.15], [6.446, 6.871, 15.807], [5.114, 5.771, 13.601], [6.198, 3.595, 17.975], [4.329, 10.361, 15.111], [2.61, 10.327, 17.36], [4.368, 4.553, 11.323], [7.036, 9.153, 12.039], [2.642, 5.296, 17.857], [8.408, 2.453, 13.794], [4.353, 2.193, 14.864], [7.685, 4.777, 13.532], [10.49, 3.108, 13.434], [5.771, 3.96, 15.661], [3.127, 9.458, 14.012], [0.229, 6.202, 14.294], [5.276, 0.355, 11.352], [0.89, 1.13, 13.106], [1.07, 8.707, 19.201], [10.291, 8.196, 14.672], [4.48, 1.904, 17.067], [7.958, 7.589, 18.98], [6.407, 5.393, 14.839]]}, "structure_after_r2SCAN": {"cell_angstrom": [10.5, 10.5, 29.0], "elements": "O O O Si O O Si Si O O O O O O Si O O Si Si O O O Si O O Si Si Si Si O O O Si Si O O O O O O O O O Si O Si O O O O O O Si Si Si O Si O Si O Si O O Si O Si Si O O O O O O O Hf Hf O O O Hf O O O Hf O Hf Hf O O O O Hf O Hf O O Hf O Hf O Hf O O Hf O Hf O O O O O O Hf O O O O Hf Hf Hf O O O O O Hf O Hf O O O Hf Hf Hf O O Hf O Hf O O O O O O Tb O O Tb O O Tb Tb O O O Ti O O Tb O Tb O O Ti", "tags": "010101000100110001111001111100000010100001110011001100111000000011110011212111122111122221111111211112222122122221112211222111121211211221221121111111111111111111111", "positions_angstrom": [[1.491, 1.993, 8.668], [2.47, 4.264, 10.15], [9.067, 2.102, 5.162], [6.086, 9.607, 10.707], [9.126, 8.83, 7.32], [3.112, 6.202, 12.155], [10.117, 4.784, 8.044], [3.852, 3.66, 6.331], [1.049, 8.034, 7.387], [5.141, 8.495, 10.022], [8.272, 7.332, 5.32], [5.706, 0.946, 7.889], [7.463, 2.306, 9.392], [0.307, 10.155, 8.746], [5.2, 6.271, 6.946], [8.322, 10.027, 5.125], [3.523, 3.583, 7.891], [0.657, 0.96, 9.611], [3.467, 6.057, 13.794], [8.342, 3.51, 11.528], [9.474, 8.666, 12.23], [2.605, 4.09, 5.419], [10.39, 8.672, 8.322], [3.187, 0.819, 12.827], [8.798, 6.234, 11.557], [8.812, 2.993, 10.045], [8.227, 9.636, 12.807], [7.755, 5.022, 11.893], [1.323, 4.971, 5.793], [8.034, 4.657, 5.516], [4.728, 7.453, 5.94], [4.507, 6.543, 8.393], [7.152, 0.854, 8.64], [3.943, 8.838, 6.236], [2.672, 7.565, 9.887], [4.949, 4.838, 6.241], [9.642, 4.369, 9.545], [9.481, 3.463, 7.34], [6.614, 1.457, 5.443], [8.233, 0.871, 7.421], [0.058, 4.29, 5.054], [7.197, 10.092, 9.616], [2.768, 4.72, 14.324], [3.986, 7.928, 9.039], [1.112, 4.947, 7.422], [1.286, 8.006, 5.774], [9.83, 1.763, 10.108], [3.72, 2.121, 10.201], [4.82, 10.1, 5.809], [6.773, 6.34, 7.207], [6.41, 5.221, 11.077], [9.897, 7.825, 9.629], [9.26, 3.594, 5.723], [5.319, 1.043, 6.299], [2.7, 3.011, 9.194], [2.882, 8.785, 12.179], [4.129, 1.43, 11.637], [9.29, 6.03, 7.404], [9.034, 8.709, 5.695], [0.013, 8.662, 5.046], [8.076, 6.075, 6.323], [2.578, 8.879, 5.386], [1.52, 6.485, 5.297], [8.101, 0.973, 5.798], [8.791, 0.639, 12.635], [2.347, 7.465, 11.451], [9.807, 7.425, 11.194], [0.807, 7.102, 11.665], [3.565, 8.89, 7.815], [4.25, 2.17, 5.903], [1.412, 0.542, 10.936], [4.102, 8.229, 17.875], [6.264, 5.006, 23.003], [6.806, 3.589, 19.841], [3.552, 5.243, 23.103], [2.501, 8.995, 19.054], [6.391, 9.268, 16.98], [9.01, -0.197, 18.199], [1.976, 6.436, 20.18], [3.668, 1.34, 23.142], [7.576, -0.108, 23.145], [4.148, 0.108, 19.036], [7.191, 1.56, 17.616], [7.88, -0.044, 16.221], [9.607, 0.94, 15.458], [6.333, 6.934, 22.316], [0.769, 3.199, 21.534], [4.63, 6.956, 23.536], [9.849, 3.124, 23.122], [1.895, 1.984, 14.837], [3.134, 7.482, 14.486], [0.397, 4.246, 17.93], [1.26, 9.727, 14.391], [1.007, 0.862, 16.172], [7.528, 0.985, 20.721], [-0.261, 3.918, 16.092], [8.926, 8.714, 22.938], [9.834, 6.005, 18.422], [3.124, 5.055, 19.366], [9.225, 3.383, 18.813], [8.516, 1.529, 19.106], [7.392, 7.692, 23.709], [7.679, 5.816, 21.172], [8.542, 4.743, 22.697], [5.059, 1.59, 21.709], [2.832, 1.722, 18.735], [2.082, 1.75, 22.061], [4.262, 5.03, 21.288], [9.324, 8.421, 16.462], [1.697, 4.656, 22.54], [2.346, 10.132, 23.302], [7.851, 8.647, 21.228], [5.754, 3.512, 21.555], [1.649, 0.38, 19.682], [2.624, 9.039, 21.036], [1.586, 3.506, 19.705], [9.625, 6.403, 23.182], [3.541, 8.57, 22.772], [4.56, 10.104, 17.125], [5.899, 7.058, 17.634], [3.999, 3.291, 23.617], [4.86, 10.151, 23.263], [7.387, 2.93, 22.601], [4.12, 3.118, 19.377], [8.172, 9.201, 14.35], [8.129, 5.195, 19.233], [4.811, 5.639, 18.478], [8.753, 1.435, 22.479], [4.804, 2.686, 12.472], [-0.426, -0.014, 23.09], [7.113, 5.106, 17.48], [0.786, 4.242, 14.514], [6.196, -0.25, 21.637], [9.32, 8.182, 18.369], [1.161, 2.185, 17.577], [2.245, 6.984, 22.998], [1.055, -0.146, 21.569], [6.817, 1.134, 14.948], [0.661, 6.461, 21.791], [5.166, 8.404, 21.369], [-0.436, 1.506, 20.891], [-0.569, 4.79, 21.099], [0.203, 8.43, 21.905], [6.009, 6.768, 15.668], [5.006, 5.607, 13.508], [5.735, 3.357, 17.8], [4.171, 10.182, 15.026], [2.317, 10.166, 17.179], [4.407, 4.504, 11.288], [6.926, 9.103, 11.986], [2.19, 4.977, 17.592], [8.307, 2.387, 13.927], [4.275, 1.993, 14.702], [7.624, 4.78, 13.539], [10.398, 2.986, 13.276], [5.582, 3.736, 15.476], [3.013, 9.284, 13.958], [0.127, 6.02, 14.206], [5.231, 0.351, 11.202], [0.78, 1.024, 12.899], [0.635, 8.472, 18.933], [10.163, 8.027, 14.561], [4.142, 1.724, 16.962], [7.509, 7.273, 18.811], [6.263, 5.243, 14.827]]}, "notes_on_the_results": {"known_limit": "Where our DFT code holds a lanthanide's 4f shell in the core, it uses pslibrary's PAW files with an added f projector. That projector was set by agreement with VASP, so a repeat in VASP isn't wholly independent. "}, "run_times": ["melt and quench of 2 cells with the learned potential PET-MAD, 64 runs (165 atoms): 2,053 to 5,616 s each on 4 vCPUs (AMD EPYC, Intel Xeon).", "r²SCAN relaxation in our DFT code, 128 runs (165 atoms): 130 to 933 s each on 16 vCPUs (AMD EPYC, Intel Xeon).", "HSE06 single point in our DFT code, 4 runs (165 atoms): 661 to 766 s each on 16 vCPUs (AMD EPYC)."]}